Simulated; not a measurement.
{"formula": "ZrTi2AuO", "space_group": "P4/mmm", "property": "plasma frequency and Fermi velocity", "method": {"name": "r²SCAN", "program": "The DFT code and BoltzTraP2 26.3.1", "known_error": "In our tests on 28 metals, its plasma frequencies missed the measured ones by 13% in the median and were mostly too high, most of all in the magnets Fe and FeSn, at 1.7 and 2.6 times the measured."}, "notes": ["BoltzTraP2 interpolated the bands from 180 irreducible k-points. The sums over the Fermi surface are at 300 K, without spin–orbit coupling. The plasma frequency is Drude's, unscreened. All electrons are taken to have one mean free path λ, which isn't calculated. Correlations that make electrons heavier are left out.", "These are the figures of the magnetic order that is given, and can change much with that order.", "The remaining notes are on the crystal's structure and ground state.", "r²SCAN can give a metal moments that are too large, or that the real one lacks, and can choose the wrong order."], "caution": "The crystal's structure or ground state is in some doubt; see the notes after the results.", "values": {"plasma_frequency_eV": 2.0, "rms_fermi_velocity_1e5_m_per_s": 2.44, "resistivity_times_mean_free_path_1e-16_ohm_m2": 32.2, "lowest_plasma_frequency_eV": 1.88, "highest_plasma_frequency_eV": 2.22, "resistivity_times_mean_free_path_along_best_axis_1e-16_ohm_m2": 28.4, "resistivity_times_mean_free_path_along_worst_axis_1e-16_ohm_m2": 34.4}, "structure": {"cell": {"a": 4.141, "c": 4.448}, "sites": [["Zr", "1a", 0, 0, 0], ["Ti", "2e", 0, 0.5, 0.5], ["Au", "1c", 0.5, 0.5, 0], ["O", "1b", 0, 0, 0.5]], "relaxed_in": "r²SCAN", "starting_structure": "a calculated one from the Alexandria database"}, "ground_state": {"method": "r²SCAN", "program": "dft", "energy_above_hull_meV_per_atom": 31, "magnetic_order": "antiferromagnetic"}, "notes_on_the_results": {"notes": ["The plasma frequency is 1.88 eV in the ab plane and 2.22 along c, with a root mean square of 2.00. On their own k-mesh, these sums have 0.39 states per eV and atom at the Fermi level.", "The resistivity times λ is 34.4 × 10⁻¹⁶ Ω m² in the ab plane and 28.4 along c, with a harmonic mean of 32.2.", "The remaining notes are on the crystal's structure and ground state.", "In its magnetic order, a distortion shifts atoms by up to 0.04 Å, which is averaged out in the structure that is given."]}, "run_times": {"this_property": ["r²SCAN single point with band energies, 5 runs (20 atoms, 288 k-points, spin-polarised): from 30 s (bands at 36 k-points) to 2.4 min (bands at 320 k-points) on 16 vCPUs (AMD EPYC), summing to 6.5 min.", "BoltzTraP2, band interpolation and Boltzmann transport, 3 runs (20 atoms, 22 bands): from 5 s (36 irreducible k-points) to 7 s (180 irreducible k-points) on 4 vCPUs (AMD EPYC), summing to 17 s.", "Together these used 1.8 vCPU-hours."]}}